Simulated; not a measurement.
{"formula": "Ag5Al7", "space_group": "Pm", "property": "electric field gradients and quadrupole couplings", "method": {"name": "r²SCAN", "program": "dft", "known_error": "In our tests on 74 crystals, 83 quadrupole couplings of various elements lay typically 10% from the measured ones, and within 25% four times in five, though small ones can be far off."}, "notes": ["The gradients are for atoms at rest. Vzz is the tensor's principal value of largest size. A coupling is the size of eQVzz/h, for the isotope's tabulated quadrupole moment Q (Stone, IAEA, INDC(NDS)-0833, 2021). A site's number counts its element's sites in the structure's order."], "caution": "Some of these results are doubtful; see the notes after them.", "structure": {"cell": {"a": 5.663, "b": 3.952, "c": 9.251, "beta": 107.82}, "sites": [["Ag", "1a", 0, 0, 0], ["Ag", "1a", 0.1876, 0, 0.3433], ["Ag", "1a", 0.4915, 0, 0.9953], ["Ag", "1b", -0.0017, 0.5, 0.5174], ["Ag", "1b", 0.8278, 0.5, 0.1783], ["Al", "1a", 0.3391, 0, 0.673], ["Al", "1a", 0.6728, 0, 0.3361], ["Al", "1a", 0.8284, 0, 0.6744], ["Al", "1b", 0.1644, 0.5, 0.8384], ["Al", "1b", 0.3277, 0.5, 0.1691], ["Al", "1b", 0.5036, 0.5, 0.5087], ["Al", "1b", 0.6691, 0.5, 0.8444]], "relaxed_in": "r²SCAN", "starting_structure": "a calculated one from the Alexandria database"}, "values": {"sites": {"Ag1": {"Vzz_1e21_V_per_m2": -2.8, "asymmetry": 0.58}, "Ag2": {"Vzz_1e21_V_per_m2": -1.81, "asymmetry": 0.4}, "Ag3": {"Vzz_1e21_V_per_m2": -2.82, "asymmetry": 0.42}, "Ag4": {"Vzz_1e21_V_per_m2": 1.72, "asymmetry": 0.4}, "Ag5": {"Vzz_1e21_V_per_m2": -1.89, "asymmetry": 0.33}, "Al1": {"Vzz_1e21_V_per_m2": 0.53, "asymmetry": 0.89, "Vzz_axis": "at 76° to its shortest bond (to Al)", "isotope": "27Al", "quadrupole_coupling_size_MHz": 1.9, "highest_NQR_line_MHz": 0.51}, "Al2": {"Vzz_1e21_V_per_m2": 0.77, "asymmetry": 0.73, "Vzz_axis": "towards a neighbouring Ag", "isotope": "27Al", "quadrupole_coupling_size_MHz": 2.71, "highest_NQR_line_MHz": 0.75}, "Al3": {"Vzz_1e21_V_per_m2": 0.5, "asymmetry": 0.53, "Vzz_axis": "along c", "isotope": "27Al", "quadrupole_coupling_size_MHz": 1.78, "highest_NQR_line_MHz": 0.509}, "Al4": {"Vzz_1e21_V_per_m2": -0.28, "asymmetry": 0.56, "Vzz_axis": "at 52° to its shortest bond (to Ag)", "isotope": "27Al", "quadrupole_coupling_size_MHz": 0.988, "highest_NQR_line_MHz": 0.281}, "Al5": {"Vzz_1e21_V_per_m2": -0.84, "asymmetry": 0.41, "Vzz_axis": "towards a neighbouring Ag", "isotope": "27Al", "quadrupole_coupling_size_MHz": 2.97, "highest_NQR_line_MHz": 0.863}, "Al6": {"Vzz_1e21_V_per_m2": 0.57, "asymmetry": 0.1, "Vzz_axis": "towards a neighbouring Al", "isotope": "27Al", "quadrupole_coupling_size_MHz": 2.01, "highest_NQR_line_MHz": 0.601}, "Al7": {"Vzz_1e21_V_per_m2": 0.37, "asymmetry": 0.7, "Vzz_axis": "along its bonds to Ag and Al", "isotope": "27Al", "quadrupole_coupling_size_MHz": 1.32, "highest_NQR_line_MHz": 0.366}}}, "ground_state": {"method": "r²SCAN", "program": "dft", "energy_above_hull_meV_per_atom": 43, "magnetic_order": "none"}, "notes_on_the_results": {"notes": ["At Al2, a coarser mesh of k-points changes the gradient by 6%.", "At Al4, a coarser mesh of k-points changes the gradient by 14%.", "At Al5, a coarser mesh of k-points changes the gradient by 7%.", "At Al7, a coarser mesh of k-points changes the gradient by 8%.", "By Löwdin's projections, Al2's p orbital along the axis of Vzz holds 0.77 electrons, and the two across it 0.85 each on average; Al5's p orbital along the axis of Vzz holds 0.92 electrons, and the two across it 0.80 each on average; Al6's p orbital along the axis of Vzz holds 0.69 electrons, and the two across it 0.78 each on average. These counts move charge from anions to cations, so they compare only between sites with like neighbours, and to about 0.03 electron. In our tests an imbalance of under 0.2 electron followed the gradient poorly.", "At Ag1, Ag2, Ag3, Ag4 and Ag5, a coarser mesh of k-points may change the gradient by up to a quarter, or by 0.04 × 10²¹ V/m² where it is small.", "Where the asymmetry is near 1, Vzz's sign and axis say little.", "The remaining notes are on the crystal's structure and ground state.", "Another structure of this formula, one from Alexandria in space group Amm2, lies 8 meV per atom below the crystal."]}, "run_times": {"this_property": ["r²SCAN single point with electric field gradients, 2 runs (12 atoms): 24 s (432 k-points) and 58 s (968 k-points) on 16 vCPUs (Intel Xeon).", "r²SCAN single point (12 atoms, 432 k-points): 25 s on 16 vCPUs (Intel Xeon).", "Together these used 29 vCPU-minutes."]}}